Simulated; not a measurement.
{"formula": "RhPuF6", "space_group": "R-3", "property": "refractive index and optical absorption", "method": {"name": "r²SCAN by independent particles, moved to HSE06's gap, without excitons, local fields, phonons or spin–orbit coupling", "program": "dft", "known_error": "In our test on PbTe, whose gap spin–orbit coupling nearly closes, this method falsely made it a solar cell of 28% efficiency."}, "notes": ["Spin–orbit coupling, which is left out, splits a partly filled f shell, and may change the gap and this spectrum markedly.", "The onsets share the error of HSE06's gap. We have no test on such magnets, and in our tests on four magnetic dioxides of actinides HSE06 missed the measured gap by 0.3 eV on average.", "Coordinates of k are in the reciprocal axes of the conventional cell.", "The remaining notes are on the crystal's structure and ground state.", "A partly filled 5f shell has several states in r²SCAN, and a calculation can end in one that is up to 0.1 eV per atom above the lowest, with another gap and another ranking of the magnetic orders.", "r²SCAN puts the filled 5f levels of plutonium too high and the empty ones too low, so the real gap may be much wider than r²SCAN's, as it was by 1.5 to 2 eV in our tests of three dioxides.", "The ground state's two gaps alone don't show whether spin–orbit coupling has inverted the bands.", "With spin–orbit coupling a gap in r²SCAN is usually too narrow, unless the bands are inverted, so it needn't be nearer the real one than the gap without.", "r²SCAN can choose the wrong magnetic order, or give one to a crystal that really has none."], "caution": "Some of these results are doubtful; see the notes after them.", "values": {"refractive_index_at_long_wavelengths": 1.8, "electronic_permittivity": 3.24, "refractive_index_at_589_nm": 1.97, "refractive_index_at_589_nm_by_polarisation": {"across c": 1.93, "along c": 2.04}, "birefringence_at_long_wavelengths": 0.155, "birefringence_at_589_nm": 0.295, "abbe_number": null, "onset_of_direct_absorption_at_1_per_μm_eV": 2.54, "onset_above_band_gap_eV": 0.01, "onset_of_direct_absorption_at_10_per_μm_eV": 2.6, "direct_absorption_at_589_nm_per_μm": 0, "efficiency_of_an_ideal_solar_cell_0.5_μm_thick_by_direct_absorption_percent": 11.6}, "structure": {"cell": {"a": 5.194, "c": 15.507}, "sites": [["Rh", "3a", 0, 0, 0], ["Pu", "3b", 0, 0, 0.5], ["F", "18f", 0.0287, 0.3604, 0.7438]], "relaxed_in": "r²SCAN", "starting_structure": "a calculated one from the Alexandria database"}, "ground_state": {"method": "r²SCAN", "program": "dft", "energy_above_hull_meV_per_atom": 120, "magnetic_order": "ferromagnetic", "kind_of_order_is_decided_in_this_method": false}, "notes_on_the_results": {"notes": ["Spin–orbit coupling takes much of r²SCAN's gap, so this spectrum, which lacks it, may be far from the real one.", "Every transition is moved up by 1.96 eV, which makes the least direct gap 2.54 eV, as in HSE06. That is also its band gap.", "The transition across r²SCAN's least direct gap, at the zone-boundary point k = (0, 0.5, 1), is weak: its Kane energy 2|p|²/m is 0.07 eV, as a mean over polarisations (0.08 across c and 0.06 along c). No transition at that point up to 3.0 eV higher has a mean Kane energy of 1 eV. But absorption is strong just above that gap, so the transition across the least direct gap doesn't describe the edge.", "Some polarisation reaches 1 per μm at 2.54 eV, and at 2.66 eV all of them do, a spread of 0.11 eV.", "Up to 10 eV, the mean ε₂, smoothed by 0.1 eV, has 6 peaks, of which the lowest in energy and the most prominent are 2.5 at 2.9 eV, 3.0 at 3.6 eV, 3.1 at 8.5 eV and 5.3 at 9.3 eV.", "The mean index rises by 0.5631 from 656 to 486 nm, for an Abbe number of 1.7, which doesn't count, since the crystal absorbs at or near those wavelengths.", "Sunlight (AM1.5G) offers 5.8 mA/cm² above the band gap of 2.54 eV, of which a film 500 nm thick on a mirror, with no reflection at its front, absorbs 5.7. With only the radiative loss of a perfect absorber with that gap, a film's efficiency would be 11.6%. That is as uncertain as the absorption near the edge.", "The shift exceeds the gap that it corrects, so the strength of the absorption near the edge is uncertain. Where that absorption is strong, the index is uncertain too, even at long wavelengths. In a magnet one shift for all transitions is crude, and those within an ion's own shell, which colour many such crystals, are missing. Its magnetic order, with its orbitals, has less symmetry than the given structure, and so adds to any difference between polarisations. Domains, or warmth, would average that part out. With Pu, spin–orbit coupling could lower the edge by anything from almost nothing to about 1.2 eV, and no value from this spectrum is corrected for that. If p, d or f levels of Pu form a band edge, spin–orbit coupling mixes them, which can brighten a weak or forbidden transition, though not one that parity forbids, and can shrink the spread between polarisations. r²SCAN misplaces the f levels of Pu, so the transitions from or to them are unreliable.", "The order of its spins splits polarisations that the given structure makes alike, so the spread of the onsets is unsure, and the birefringence may owe something to that order.", "The remaining notes are on the crystal's structure and ground state.", "The ground state's moments on plutonium are the spins alone, without the orbital moments that spin–orbit coupling brings. The real moments on plutonium, and their order, may be quite different, or they may vanish.", "A distortion to a lower symmetry strains the crystal by up to 2.7% and shifts atoms by up to 0.09 Å, which is averaged out in the structure that is given."]}, "run_times": {"this_property": ["HSE06 single point with band energies, 2 runs (8 atoms, 60 k-points, bands at 8 k-points, spin-polarised): 4.2 min each on 16 vCPUs (Intel Xeon).", "PBEsol+U single point, 2 runs (8 atoms, 3×3×3 k-mesh, spin-polarised): 6 to 15 s each on 4 vCPUs (Intel Xeon).", "PBEsol+U search for the lowest filling of the orbitals (8 atoms, 3×3×3 k-mesh, spin-polarised, light settings): 29 s on 4 vCPUs (Intel Xeon).", "r²SCAN single point with independent-particle optics, 2 runs (8 atoms, 336 k-points, spin-polarised): 3.8 min (1 k-point for the optics, 29 empty bands) and 6.9 min (43 empty bands, k·p interpolation between the k-points) on 16 vCPUs (Intel Xeon).", "Together these used 5.1 vCPU-hours."]}}